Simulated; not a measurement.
{"formula": "Ba3Au2Sn7", "space_group": "Cmmm", "property": "plasma frequency and Fermi velocity", "method": {"name": "r²SCAN", "program": "The DFT code and BoltzTraP2 26.3.1", "known_error": "In our tests on 28 metals, its plasma frequencies missed the measured ones by 13% in the median and were mostly too high, most of all in the magnets Fe and FeSn, at 1.7 and 2.6 times the measured."}, "notes": ["BoltzTraP2 interpolated the bands from 1850 irreducible k-points. The sums over the Fermi surface are at 300 K, without spin–orbit coupling. The plasma frequency is Drude's, unscreened. All electrons are taken to have one mean free path λ, which isn't calculated. Correlations that make electrons heavier are left out."], "values": {"plasma_frequency_eV": 3.2, "rms_fermi_velocity_1e5_m_per_s": 5.48, "resistivity_times_mean_free_path_1e-16_ohm_m2": 29.0, "lowest_plasma_frequency_eV": 2.06, "highest_plasma_frequency_eV": 3.67, "resistivity_times_mean_free_path_along_best_axis_1e-16_ohm_m2": 23.2, "resistivity_times_mean_free_path_along_worst_axis_1e-16_ohm_m2": 57.7}, "structure": {"cell": {"a": 4.879, "b": 29.611, "c": 4.977}, "sites": [["Ba", "2a", 0, 0, 0], ["Ba", "4j", 0, 0.3195, 0.5], ["Au", "4i", 0, 0.1313, 0], ["Sn", "2c", 0.5, 0, 0.5], ["Sn", "4i", 0, 0.2233, 0], ["Sn", "4i", 0, 0.4155, 0], ["Sn", "4j", 0, 0.0841, 0.5]], "relaxed_in": "r²SCAN", "starting_structure": "a calculated one from the Alexandria database"}, "ground_state": {"method": "r²SCAN", "program": "dft", "energy_above_hull_meV_per_atom": 83, "magnetic_order": "none"}, "notes_on_the_results": {"notes": ["The plasma frequency is 3.67 eV along c, 3.61 along a and 2.06 along b, with a root mean square of 3.20. On their own k-mesh, these sums have 0.39 states per eV and atom at the Fermi level.", "The resistivity times λ is 23.2 × 10⁻¹⁶ Ω m² along a, 23.2 along c and 57.7 along b, with a harmonic mean of 29.0."]}, "run_times": {"this_property": ["r²SCAN single point with band energies, 10 runs (12 atoms, 120 k-points): from 15 s (bands at 51 k-points) to 87 s (bands at 320 k-points) on 16 vCPUs, summing to 7.2 min.", "BoltzTraP2, band interpolation and Boltzmann transport, 5 runs (12 atoms): from 3 s (6 bands, 51 irreducible k-points) to 22 s (7 bands, 1,850 irreducible k-points) on 4 vCPUs (AMD EPYC), summing to 38 s.", "Together these used 1.9 vCPU-hours."]}}